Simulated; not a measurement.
{"formula": "Tl2DyBiSe4", "space_group": "P2/m", "property": "band gap", "method": {"name": "HSE06, without phonons or spin–orbit coupling", "program": "our DFT code", "known_error": "We have no test on a narrow gap among heavy atoms with 4f electrons in the core, and in our tests on 56 compounds of Tl, Pb or Bi, HSE06 without spin–orbit coupling missed the measured gap by 0.5 eV on average, and was usually too wide."}, "notes": ["Spin–orbit coupling, which is left out, may narrow or close this gap.", "In our tests on 266 insulators with bismuth, it took 0.45 eV off the gap in the median, and up to 1.7.", "Real 4f levels can lie within the gap, and absorb light below it.", "The gap with spin–orbit coupling isn't calculated, since our PAW files with 4f electrons in the core are only scalar-relativistic.", "Coordinates of k are in the reciprocal axes of the conventional cell.", "The remaining notes are on the crystal's structure and ground state.", "Dy is calculated as trivalent, with its 4f electrons held in the core, so their moment and levels are left out. Its PAW file is pslibrary's, regenerated with an added f projector that was set by agreement with VASP."], "caution": "The crystal's structure or ground state is in some doubt; see the notes after the results.", "values": {"band_gap_eV": 0.89, "gap_type": "indirect", "valence_top_at": "zone-boundary point k = (0, 0, 0.5)", "conduction_bottom_at": "zone-boundary point k = (0.5, 0.5, −0.5)", "least_direct_gap_eV": 1.57, "least_direct_gap_at": "Γ", "band_gap_with_spin_orbit_eV": null}, "structure": {"cell": {"a": 7.283, "b": 4.18, "c": 7.993, "beta": 107.53}, "sites": [["Tl", "1a", 0, 0, 0], ["Tl", "1e", 0.5, 0.5, 0], ["Dy", "1f", 0, 0.5, 0.5], ["Bi", "1g", 0.5, 0, 0.5], ["Se", "2m", 0.2292, 0, 0.7084], ["Se", "2n", 0.2545, 0.5, 0.2864]], "relaxed_in": "r²SCAN+rVV10", "starting_structure": "a calculated one from the Alexandria database"}, "ground_state": {"method": "r²SCAN+rVV10", "program": "our DFT code", "energy_above_hull_meV_per_atom": 3, "band_gap_eV": 0.67, "magnetic_order_without_4f_moments": "none"}, "notes_on_the_results": {"notes": ["The remaining notes are on the crystal's structure and ground state.", "A further run in VASP shows that spin–orbit coupling may open, close or invert a gap in the ground state."]}, "run_times": {"this_property": ["Our DFT code, HSE06 single point with band energies (8 atoms, 72 k-points, bands at 3 k-points): 96 s on 16 vCPUs (AMD EPYC)."]}}